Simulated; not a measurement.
{"material": "amorphous SiO₂/largely crystalline HfO₂ with an oxide layer of 50% B and 50% P", "family": "dipole layers between amorphous silica and largely crystalline hafnia", "design": {"dopant": "P", "codopant": "B", "share": 50}, "added_cations_1e14_per_cm2": {"B": 3.63, "P": 3.63}, "method": "Learned potentials made this structure. NEP89 quenched the two films, and PET-MAD relaxed them, and then, with every mass set to 25 u, melted the middle of the stack at 5000 K, held it at 3200 K for 4.5 ps, cooled it to 1400 K in 9 ps and then to 100 K, and relaxed it. r²SCAN at 500 eV (PAW, Γ point, dipole correction) then relaxed it for up to 12 steps, towards 0.12 eV/Å. Atoms tagged 0 stayed where the potentials put them, and those tagged 2 moved as one body. The undoped stacks' and crystalline oxides' values were calculated beforehand in the DFT code, with the same PAW files. A threshold shift is the vacuum step of a blank, which is the same stack with a layer of HfO₂, less this stack's. In trials with P alone, no chain of bonds joined the silica to the hafnia in 3 of 16 cells. The shift of such a cell is that of two separate faces with the oxide between them, and not of a bonded gate stack.", "check_against_measurements": "This method missed its check: for six elements, differences between mean shifts were 0.32 V off, where 0.25 was allowed and predicting no change gives 0.44. That supports a large change's direction, and not its size. The other quantities are unchecked. No measured shift was compared for B. No measured shift was compared for P.", "limits": "There is no silicon channel, gate metal or fixed charge, and the layer was put at the interface by hand. The potentials have no explicit long-range electrostatics. PET-MAD's energies favour large dipoles more than r²SCAN's do, so it probably exaggerates differences between layers. The slab's free faces can set its gap. The melt's height is fixed by an assumed volume for each oxide, which the added thickness mostly repeats.", "note": "This is one small glass. Its step scatters from glass to glass by 0.6 to 1.2 V, depending on the layer, so only the mean of many is a prediction. A state's shares are as the DFT code divides it among the atoms, and another division would give other shares.", "zero_of_the_shifts": "The blank only adds HfO₂ to HfO₂, which should shift nothing, yet its vacuum step lies 0.26 ± 0.05 V from that of the stack with no layer, for an unknown cause. So the zero of these shifts is unsure by about that much, and those from the blank were mostly more negative than the measured ones.", "threshold_shift_of_all_cells_V": {"mean": -0.343, "standard_error": 0.113, "cells": 126, "mean_from_the_stack_with_no_layer": -0.078}, "r2SCAN": {"vacuum_step_hafnia_less_silica_eV": -1.454, "slab_gap_eV": 4.252, "highest_filled_state_shares": {"O": 0.95, "Si": 0.0, "Hf": 0.04, "P": 0.0, "B": 0.0}, "lowest_empty_state_shares": {"O": 0.39, "Si": 0.0, "Hf": 0.61, "P": 0.0, "B": 0.0}, "threshold_shift_V": -0.171, "largest_force_left_eV_per_angstrom": 0.104, "dopants": {"B": {"effective_coordination_number": 2.98, "oxygen_bond_angstrom": 1.367, "share_of_its_oxygens_on_Si": 0.5, "share_of_its_oxygens_on_Hf": 0.33}, "P": {"effective_coordination_number": 3.96, "oxygen_bond_angstrom": 1.534, "share_of_its_oxygens_on_Si": 0.19, "share_of_its_oxygens_on_Hf": 0.69}}, "Si_O_Si_bridges": 42, "oxygens_on_one_Si": 12, "O_O_bonds": 0}, "structure_from_the_learned_potentials": {"cell_angstrom": [10.5, 10.5, 30.0], "elements": "O Si O O O O O O O O O O O Si Si Si O O Si Si O O O O Si Si O Si Si O Si O Si O O O O Si O Si Si O O O Si O O O O O Si O O O O O O O Si O Si O Si O O Si Si Si Si O O O O Hf O O O Hf O O O Hf O O Hf O O Hf Hf O O Hf O O O O Hf O O O O Hf Hf O Hf O Hf Hf O Hf O O O Hf O O Hf O O Hf O O O Hf Hf O Hf O O O O Hf Hf O O Hf O O O O O Hf O O P P O O O P O O O O B B O B O O O O P O O B O O", "tags": "100110001110111100110010000011100110110001111101011010011110000111001100121121222111221122211111122121222221211212221121221121112212211221112221111111111111111111111111", "positions_angstrom": [[8.239, 8.126, 12.267], [8.002, 7.991, 6.292], [7.133, 3.147, 7.663], [7.86, 6.564, 9.723], [2.787, 5.143, 11.247], [8.863, 3.274, 5.756], [6.727, 7.056, 5.906], [1.797, 2.548, 8.742], [2.159, 6.481, 13.278], [10.446, 7.254, 13.182], [8.251, 6.177, 14.044], [3.029, 1.208, 6.828], [10.388, 9.769, 12.148], [8.924, 9.444, 11.567], [9.851, 4.082, 11.674], [3.441, 3.235, 15.127], [7.755, 9.486, 5.631], [6.931, 1.698, 5.406], [9.001, 6.776, 12.709], [3.877, 10.137, 12.275], [6.109, 5.636, 8.039], [7.339, 0.576, 7.767], [10.464, 3.782, 10.216], [2.779, 5.827, 8.644], [5.842, 5.8, 6.451], [6.678, 1.872, 8.534], [9.803, 2.257, 8.211], [6.895, 0.259, 6.208], [4.476, 8.848, 9.702], [2.904, 4.195, 13.934], [2.126, 4.966, 12.736], [10.271, 7.116, 8.424], [10.006, 3.238, 6.893], [2.388, 10.409, 11.714], [6.43, 2.203, 12.734], [5.298, 10.439, 6.21], [9.07, 5.51, 11.719], [7.575, 1.841, 11.633], [10.113, 4.796, 7.338], [2.876, 5.554, 7.044], [8.895, 7.682, 9.082], [7.077, 2.066, 10.092], [8.809, 2.864, 12.0], [5.808, 8.037, 9.307], [3.129, 8.743, 14.74], [0.833, 1.551, 13.063], [8.03, 8.326, 7.877], [5.102, 5.777, 10.304], [1.516, 6.285, 6.459], [3.94, 7.733, 15.796], [0.893, 0.501, 11.863], [4.183, 9.732, 8.376], [8.003, 0.269, 11.723], [0.881, 2.665, 6.244], [4.234, 6.1, 6.321], [9.194, 8.913, 10.063], [3.906, 8.868, 13.314], [4.784, 9.804, 10.977], [3.486, 6.093, 10.108], [3.01, 3.944, 6.851], [10.464, 6.344, 7.0], [6.355, 4.455, 5.636], [4.367, 0.51, 7.414], [0.643, 4.305, 12.651], [0.388, 1.166, 10.458], [6.263, 6.491, 9.388], [2.219, 2.569, 7.162], [7.271, 3.165, 6.05], [0.355, 2.414, 9.448], [3.366, 7.738, 10.196], [9.401, 7.14, 5.994], [5.075, 1.674, 8.316], [4.948, 9.774, 20.301], [9.166, 10.098, 24.166], [0.668, 8.38, 17.383], [8.05, 9.663, 17.575], [5.665, 8.635, 22.772], [9.038, 6.386, 20.292], [2.166, 0.858, 22.586], [2.166, 3.383, 22.774], [7.416, 0.892, 24.541], [6.679, 4.786, 17.734], [3.569, 3.992, 16.734], [6.576, 2.931, 16.749], [7.415, 7.516, 23.062], [3.914, 6.142, 24.533], [7.425, 7.456, 21.0], [0.312, 1.541, 14.972], [2.166, 10.1, 24.167], [3.917, 8.95, 24.593], [9.164, 0.852, 22.583], [3.496, 8.704, 19.456], [5.528, 4.553, 19.285], [8.655, 3.742, 18.449], [10.34, 5.864, 15.541], [7.812, 4.812, 20.836], [2.693, 0.585, 16.981], [3.916, 0.892, 24.537], [2.166, 8.633, 22.775], [1.939, 7.193, 18.934], [5.666, 6.109, 22.58], [9.888, 4.378, 16.966], [3.916, 2.267, 23.066], [9.166, 3.378, 22.777], [5.666, 4.852, 24.162], [7.413, 3.702, 24.592], [3.914, 7.518, 23.064], [8.997, 3.29, 20.412], [7.415, 8.95, 24.589], [5.916, 6.162, 20.376], [0.312, 2.158, 20.861], [0.417, 3.699, 24.592], [8.835, 7.886, 15.735], [5.667, 10.101, 24.166], [9.167, 8.629, 22.774], [0.413, 6.14, 24.542], [9.776, 9.535, 16.575], [3.931, 7.047, 20.812], [9.169, 6.102, 22.581], [1.734, 5.892, 20.503], [2.16, 6.106, 22.583], [3.916, 3.702, 24.592], [0.041, 4.764, 20.479], [2.079, 1.367, 20.462], [0.415, 7.513, 23.067], [0.647, 0.591, 16.876], [5.666, 1.052, 20.492], [1.24, 4.087, 17.483], [0.416, 8.949, 24.594], [7.415, 6.143, 24.533], [3.682, 9.647, 17.771], [2.165, 4.85, 24.165], [7.414, 2.265, 23.067], [0.344, 7.29, 20.98], [3.958, 2.027, 20.908], [0.416, 2.264, 23.066], [5.666, 3.384, 22.772], [7.387, 6.312, 18.846], [2.026, 10.099, 19.822], [8.172, 5.469, 16.373], [5.668, 0.858, 22.585], [9.166, 4.85, 24.166], [0.414, 0.89, 24.538], [7.448, 2.047, 20.922], [8.922, 6.432, 15.422], [5.941, 1.602, 17.091], [4.761, 7.395, 18.29], [9.742, 3.021, 15.618], [2.265, 2.2, 15.502], [2.63, 3.758, 17.989], [4.862, 2.769, 14.461], [1.568, 8.281, 14.569], [4.425, 0.962, 13.006], [10.193, 6.455, 18.444], [1.19, 7.318, 13.689], [6.927, 9.691, 16.858], [2.866, 4.59, 19.231], [0.733, 7.347, 18.226], [2.563, 2.259, 18.477], [6.526, 0.4, 16.266], [6.176, 1.282, 18.565], [5.654, 6.077, 16.449], [5.112, 7.451, 16.797], [6.163, 8.57, 16.533], [2.939, 10.228, 15.247], [5.247, 1.974, 13.392], [9.6, 0.005, 14.902], [4.466, 1.621, 16.789]]}, "structure_after_r2SCAN": {"cell_angstrom": [10.5, 10.5, 30.0], "elements": "O Si O O O O O O O O O O O Si Si Si O O Si Si O O O O Si Si O Si Si O Si O Si O O O O Si O Si Si O O O Si O O O O O Si O O O O O O O Si O Si O Si O O Si Si Si Si O O O O Hf O O O Hf O O O Hf O O Hf O O Hf Hf O O Hf O O O O Hf O O O O Hf Hf O Hf O Hf Hf O Hf O O O Hf O O Hf O O Hf O O O Hf Hf O Hf O O O O Hf Hf O O Hf O O O O O Hf O O P P O O O P O O O O B B O B O O O O P O O B O O", "tags": "100110001110111100110010000011100110110001111101011010011110000111001100121121222111221122211111122121222221211212221121221121112212211221112221111111111111111111111111", "positions_angstrom": [[8.238, 8.169, 12.251], [8.002, 7.991, 6.292], [7.133, 3.147, 7.663], [7.858, 6.568, 9.723], [2.776, 5.153, 11.223], [8.863, 3.274, 5.756], [6.727, 7.056, 5.906], [1.797, 2.548, 8.742], [2.168, 6.542, 13.217], [10.468, 7.336, 13.137], [8.302, 6.254, 14.038], [3.029, 1.208, 6.828], [10.373, 9.822, 12.155], [8.927, 9.481, 11.547], [9.863, 4.116, 11.667], [3.479, 3.326, 15.102], [7.755, 9.486, 5.631], [6.931, 1.698, 5.406], [9.028, 6.831, 12.682], [3.88, 10.19, 12.264], [6.109, 5.636, 8.039], [7.339, 0.576, 7.767], [10.479, 3.801, 10.214], [2.779, 5.827, 8.644], [5.842, 5.8, 6.451], [6.678, 1.872, 8.534], [9.803, 2.257, 8.211], [6.895, 0.259, 6.208], [4.476, 8.857, 9.705], [2.923, 4.285, 13.92], [2.129, 5.016, 12.715], [10.271, 7.116, 8.424], [10.006, 3.238, 6.893], [2.375, 10.41, 11.724], [6.44, 2.228, 12.706], [5.298, 10.439, 6.21], [9.096, 5.552, 11.71], [7.585, 1.876, 11.615], [10.113, 4.796, 7.338], [2.876, 5.554, 7.044], [8.895, 7.682, 9.082], [7.079, 2.101, 10.081], [8.816, 2.902, 11.991], [5.808, 8.042, 9.317], [3.151, 8.836, 14.749], [0.86, 1.61, 13.053], [8.03, 8.326, 7.877], [5.1, 5.779, 10.3], [1.516, 6.285, 6.459], [3.975, 7.86, 15.828], [0.894, 0.538, 11.873], [4.183, 9.732, 8.376], [8.005, 0.304, 11.685], [0.881, 2.665, 6.244], [4.234, 6.1, 6.321], [9.211, 8.92, 10.054], [3.955, 8.958, 13.341], [4.777, 9.829, 10.967], [3.49, 6.101, 10.099], [3.01, 3.944, 6.851], [10.464, 6.344, 7.0], [6.355, 4.455, 5.636], [4.367, 0.51, 7.414], [0.647, 4.342, 12.658], [0.387, 1.188, 10.462], [6.262, 6.495, 9.387], [2.219, 2.569, 7.162], [7.271, 3.165, 6.05], [0.356, 2.426, 9.446], [3.371, 7.744, 10.194], [9.401, 7.14, 5.994], [5.075, 1.674, 8.316], [5.01, 9.958, 20.319], [9.27, 10.285, 24.153], [0.74, 8.539, 17.33], [8.101, 9.807, 17.545], [5.769, 8.821, 22.76], [9.138, 6.558, 20.278], [2.27, 1.044, 22.573], [2.27, 3.569, 22.762], [7.52, 1.078, 24.529], [6.766, 4.937, 17.743], [3.612, 4.129, 16.682], [6.608, 3.083, 16.741], [7.519, 7.703, 23.05], [4.018, 6.329, 24.521], [7.533, 7.64, 20.987], [0.321, 1.705, 14.963], [2.27, 10.286, 24.155], [4.021, 9.137, 24.581], [9.268, 1.038, 22.57], [3.577, 8.902, 19.443], [5.601, 4.748, 19.283], [8.73, 3.911, 18.444], [10.404, 6.027, 15.516], [7.916, 4.989, 20.826], [2.718, 0.709, 16.977], [4.02, 1.079, 24.525], [2.27, 8.819, 22.762], [2.03, 7.394, 18.907], [5.77, 6.295, 22.568], [9.961, 4.56, 16.958], [4.019, 2.454, 23.054], [9.269, 3.564, 22.765], [5.77, 5.038, 24.15], [7.516, 3.888, 24.58], [4.018, 7.705, 23.052], [9.101, 3.463, 20.406], [7.518, 9.137, 24.577], [6.02, 6.352, 20.364], [0.428, 2.348, 20.844], [0.521, 3.886, 24.58], [8.889, 8.043, 15.655], [5.77, 10.287, 24.153], [9.271, 8.816, 22.762], [0.517, 6.327, 24.53], [9.815, 9.682, 16.535], [4.008, 7.232, 20.805], [9.273, 6.288, 22.569], [1.829, 6.088, 20.482], [2.264, 6.293, 22.571], [4.02, 3.888, 24.58], [0.137, 4.95, 20.478], [2.184, 1.544, 20.459], [0.519, 7.699, 23.055], [0.663, 0.754, 16.856], [5.758, 1.229, 20.489], [1.29, 4.167, 17.456], [0.52, 9.135, 24.581], [7.519, 6.33, 24.521], [3.798, 9.833, 17.762], [2.269, 5.037, 24.153], [7.518, 2.451, 23.055], [0.45, 7.478, 20.956], [4.061, 2.219, 20.9], [0.52, 2.451, 23.054], [5.769, 3.571, 22.759], [7.472, 6.475, 18.836], [2.088, 10.3, 19.755], [8.236, 5.656, 16.381], [5.772, 1.045, 22.573], [9.27, 5.036, 24.154], [0.517, 1.076, 24.525], [7.544, 2.231, 20.903], [8.981, 6.578, 15.394], [5.958, 1.753, 17.058], [4.847, 7.582, 18.304], [9.777, 3.211, 15.608], [2.292, 2.304, 15.479], [2.695, 3.902, 17.952], [4.879, 2.851, 14.4], [1.606, 8.336, 14.536], [4.394, 1.051, 12.952], [10.314, 6.595, 18.419], [1.217, 7.388, 13.644], [6.972, 9.844, 16.833], [2.93, 4.783, 19.159], [0.831, 7.515, 18.186], [2.665, 2.414, 18.466], [6.575, 0.558, 16.255], [6.151, 1.444, 18.54], [5.711, 6.228, 16.476], [5.173, 7.607, 16.805], [6.212, 8.724, 16.505], [2.92, 10.312, 15.264], [5.245, 2.036, 13.344], [9.628, 0.158, 14.878], [4.492, 1.762, 16.706]]}, "run_times": ["melt and quench of 2 cells with the learned potential PET-MAD, 64 runs (168 atoms): 2,124 to 6,098 s each on 4 vCPUs (AMD EPYC, Intel Xeon).", "r²SCAN relaxation, 128 runs (168 atoms): 118 to 1,279 s each on 16 vCPUs (AMD EPYC, Intel Xeon).", "HSE06 single point, 4 runs (168 atoms): 417 to 1,063 s each on 16 vCPUs (AMD EPYC, Intel Xeon)."]}